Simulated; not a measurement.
{"material": "amorphous SiO₂/largely crystalline HfO₂ with an oxide layer of 75% In and 25% Ge", "family": "dipole layers between amorphous silica and largely crystalline hafnia", "design": {"dopant": "Ge", "codopant": "In", "share": 75}, "added_cations_1e14_per_cm2": {"Ge": 1.81, "In": 5.44}, "method": "Learned potentials made this structure. NEP89 quenched the two films, and PET-MAD relaxed them, and then, with every mass set to 25 u, melted the middle of the stack at 5000 K, held it at 3200 K for 4.5 ps, cooled it to 1400 K in 9 ps and then to 100 K, and relaxed it. r²SCAN at 500 eV (PAW, Γ point, dipole correction) then relaxed it for up to 12 steps, towards 0.12 eV/Å. Atoms tagged 0 stayed where the potentials put them, and those tagged 2 moved as one body. The undoped stacks' and crystalline oxides' values were calculated beforehand in the DFT code, with the same PAW files. A threshold shift is the vacuum step of a blank, which is the same stack with a layer of HfO₂, less this stack's.", "check_against_measurements": "This method missed its check: for six elements, differences between mean shifts were 0.32 V off, where 0.25 was allowed and predicting no change gives 0.44. That supports a large change's direction, and not its size. The other quantities are unchecked. No measured shift was compared for Ge. No measured shift was compared for In.", "limits": "There is no silicon channel, gate metal or fixed charge, and the layer was put at the interface by hand. The potentials have no explicit long-range electrostatics. PET-MAD's energies favour large dipoles more than r²SCAN's do, so it probably exaggerates differences between layers. The slab's free faces can set its gap. The melt's height is fixed by an assumed volume for each oxide, which the added thickness mostly repeats.", "note": "This is one small glass. Its step scatters from glass to glass by 0.6 to 1.2 V, depending on the layer, so only the mean of many is a prediction. A state's shares are as the DFT code divides it among the atoms, and another division would give other shares.", "zero_of_the_shifts": "The blank only adds HfO₂ to HfO₂, which should shift nothing, yet its vacuum step lies 0.26 ± 0.05 V from that of the stack with no layer, for an unknown cause. So the zero of these shifts is unsure by about that much, and those from the blank were mostly more negative than the measured ones. This layer's mean shift is negative from the blank and positive from the stack with no layer, so the calculation doesn't show which way it moves a threshold.", "threshold_shift_of_all_cells_V": {"mean": -0.143, "standard_error": 0.076, "cells": 127, "mean_from_the_stack_with_no_layer": 0.118}, "r2SCAN": {"vacuum_step_hafnia_less_silica_eV": -0.646, "slab_gap_eV": 2.736, "highest_filled_state_shares": {"Si": 0.0, "O": 0.95, "Hf": 0.05, "In": 0.0, "Ge": 0.0}, "lowest_empty_state_shares": {"Si": 0.03, "O": 0.55, "Hf": 0.04, "In": 0.37, "Ge": 0.01}, "threshold_shift_V": -0.773, "largest_force_left_eV_per_angstrom": 0.11, "dopants": {"Ge": {"effective_coordination_number": 3.97, "oxygen_bond_angstrom": 1.743, "share_of_its_oxygens_on_Si": 0.5, "share_of_its_oxygens_on_Hf": 0.25}, "In": {"effective_coordination_number": 4.47, "oxygen_bond_angstrom": 2.119, "share_of_its_oxygens_on_Si": 0.4, "share_of_its_oxygens_on_Hf": 0.55}}, "Si_O_Si_bridges": 42, "oxygens_on_one_Si": 12, "O_O_bonds": 0}, "structure_from_the_learned_potentials": {"cell_angstrom": [10.5, 10.5, 29.0], "elements": "Si O O Si Si Si Si O O Si Si O Si O O O O O O Si O O Si O O O O Si O Si O Si O O O O O O Si O O O Si O Si O Si Si O Si O Si Si O O Si O O O O O O O Si O Si O O O O O O O O O Hf Hf Hf O O O Hf O Hf O Hf O Hf Hf Hf O O O Hf O O Hf Hf O O Hf Hf O O O Hf O O Hf O O Hf O O O O O Hf Hf O O Hf O O Hf O O Hf Hf O O O O O O O O O O O Hf O O O In O O In In O In O O O Ge Ge O O In O O O In O O", "tags": "000110000011010101110110011001011111011101001111100011011110010010101010121212222212222122112112112121211122111211212122112212222111211211211122111111111111111111111", "positions_angstrom": [[0.76, 0.581, 5.896], [4.452, 4.374, 8.062], [8.65, 3.185, 6.786], [3.358, 2.263, 11.001], [9.846, 5.274, 10.305], [4.683, 7.5, 6.596], [5.706, 1.906, 5.989], [0.191, 9.733, 6.603], [2.17, 0.05, 5.244], [8.631, 1.666, 6.196], [7.272, 6.513, 10.803], [7.682, 7.954, 11.451], [9.533, 9.768, 7.746], [0.331, 4.39, 11.274], [4.379, 6.017, 5.983], [9.58, 2.031, 11.355], [1.183, 1.844, 6.822], [2.318, 7.754, 13.262], [8.438, 5.43, 11.089], [8.582, 1.333, 12.449], [5.341, 3.475, 5.724], [5.275, 9.96, 9.508], [5.764, 5.754, 13.112], [3.704, 10.429, 7.499], [3.813, 7.754, 7.952], [4.178, 7.757, 10.485], [10.281, 6.826, 9.983], [9.352, 4.511, 7.389], [2.787, 3.875, 6.086], [0.474, 2.805, 11.638], [4.206, 8.718, 5.606], [0.505, 1.114, 14.051], [10.134, 9.586, 9.252], [4.667, 6.773, 13.674], [9.523, 0.628, 13.6], [5.345, 1.784, 15.241], [7.197, 1.58, 5.446], [4.173, 9.205, 15.514], [3.245, 4.342, 9.169], [5.948, 5.902, 11.508], [8.646, 0.603, 7.439], [3.663, 3.834, 10.631], [1.56, 3.396, 7.033], [2.054, 3.38, 8.578], [3.091, 6.6, 14.127], [1.722, 2.077, 10.959], [3.122, 7.362, 9.318], [0.358, 8.374, 10.068], [0.453, 8.88, 11.609], [7.62, 7.162, 7.744], [9.89, 1.242, 5.203], [4.726, 0.668, 8.529], [4.516, 9.309, 10.815], [3.967, 1.533, 9.677], [8.622, 8.436, 7.742], [7.133, 9.232, 12.246], [7.086, 6.761, 9.222], [7.831, 0.086, 11.735], [5.526, 4.267, 13.717], [9.582, 4.357, 8.985], [0.354, 4.46, 6.754], [7.19, 9.06, 13.868], [4.675, 0.869, 5.269], [4.265, 4.461, 6.438], [5.526, 9.418, 12.072], [3.661, 10.243, 5.874], [1.827, 8.291, 9.425], [8.454, 5.859, 7.16], [2.66, 5.833, 9.367], [5.608, 1.663, 7.606], [10.459, 6.288, 15.056], [6.298, 7.531, 6.858], [2.286, 2.924, 15.545], [6.66, 1.618, 23.794], [3.882, 2.349, 17.544], [5.222, 1.617, 22.269], [8.906, 3.849, 17.228], [10.478, 5.112, 22.264], [6.335, 10.366, 21.982], [9.105, 5.111, 23.733], [3.809, 6.872, 21.789], [10.472, 1.616, 22.266], [2.908, 6.718, 15.711], [5.22, 8.618, 22.274], [3.807, 10.37, 21.786], [7.808, 10.365, 23.367], [9.067, 3.357, 21.781], [3.493, 6.561, 19.709], [7.81, 6.865, 23.367], [7.811, 3.362, 23.365], [5.837, 3.624, 18.163], [4.473, 6.749, 18.003], [3.849, 8.622, 23.746], [3.161, 8.356, 16.927], [8.236, 4.944, 18.792], [9.06, 6.867, 21.782], [3.789, 10.311, 19.537], [6.535, 8.924, 18.368], [1.408, 8.617, 23.794], [10.489, 5.176, 20.203], [2.558, 6.867, 23.371], [0.888, 3.432, 19.688], [6.344, 3.365, 21.973], [10.32, 1.754, 20.222], [2.333, 2.037, 19.381], [4.166, 3.29, 19.401], [1.094, 3.364, 21.974], [6.666, 5.113, 23.794], [1.875, 1.617, 17.242], [2.62, 5.06, 13.735], [3.12, 9.925, 11.38], [2.56, 3.365, 23.368], [6.577, 7.503, 16.894], [2.788, 8.367, 19.154], [1.087, 6.867, 21.981], [5.185, 8.828, 20.04], [1.085, 10.368, 21.98], [9.25, 6.671, 19.581], [2.556, 10.368, 23.37], [9.101, 8.617, 23.737], [7.313, 7.227, 19.289], [5.846, 1.74, 17.197], [3.851, 1.617, 23.743], [3.816, 3.363, 21.785], [6.384, 5.674, 18.129], [6.336, 6.868, 21.983], [1.414, 5.114, 23.794], [10.472, 8.618, 22.266], [5.227, 5.114, 22.27], [2.573, 4.746, 19.454], [8.081, 10.028, 18.81], [10.244, 8.495, 20.122], [9.057, 10.368, 21.78], [5.11, 5.21, 20.047], [4.905, 1.566, 20.145], [6.661, 8.616, 23.797], [9.48, 3.745, 15.259], [9.203, 8.61, 15.9], [1.408, 1.62, 23.795], [1.644, 0.076, 13.577], [9.772, 10.38, 19.658], [7.352, 4.979, 16.33], [3.854, 5.116, 23.739], [9.101, 1.612, 23.74], [5.686, 10.24, 14.788], [7.582, 2.355, 13.136], [7.005, 10.368, 16.426], [0.93, 4.424, 14.856], [9.081, 0.231, 16.507], [7.284, 6.043, 13.722], [7.682, 7.402, 15.204], [0.725, 2.615, 13.292], [10.112, 6.708, 17.794], [2.773, 10.418, 17.702], [1.924, 9.25, 12.486], [0.05, 7.502, 16.295], [5.235, 10.49, 18.12], [7.962, 2.146, 17.159], [3.868, 3.062, 14.185], [0.354, 3.297, 17.772], [1.292, 8.654, 16.448], [3.921, 1.958, 12.461], [7.581, 3.957, 14.388], [0.405, 1.15, 15.651], [0.104, 0.414, 17.967]]}, "structure_after_r2SCAN": {"cell_angstrom": [10.5, 10.5, 29.0], "elements": "Si O O Si Si Si Si O O Si Si O Si O O O O O O Si O O Si O O O O Si O Si O Si O O O O O O Si O O O Si O Si O Si Si O Si O Si Si O O Si O O O O O O O Si O Si O O O O O O O O O Hf Hf Hf O O O Hf O Hf O Hf O Hf Hf Hf O O O Hf O O Hf Hf O O Hf Hf O O O Hf O O Hf O O Hf O O O O O Hf Hf O O Hf O O Hf O O Hf Hf O O O O O O O O O O O Hf O O O In O O In In O In O O O Ge Ge O O In O O O In O O", "tags": "000110000011010101110110011001011111011101001111100011011110010010101010121212222212222122112112112121211122111211212122112212222111211211211122111111111111111111111", "positions_angstrom": [[0.76, 0.581, 5.896], [4.452, 4.374, 8.062], [8.65, 3.185, 6.786], [3.462, 2.3, 11.013], [9.91, 5.308, 10.274], [4.683, 7.5, 6.596], [5.706, 1.906, 5.989], [0.191, 9.733, 6.603], [2.17, 0.05, 5.244], [8.631, 1.666, 6.196], [7.392, 6.601, 10.813], [7.872, 8.059, 11.378], [9.533, 9.768, 7.746], [0.455, 4.461, 11.206], [4.379, 6.017, 5.983], [9.7, 2.122, 11.325], [1.183, 1.844, 6.822], [2.47, 7.891, 13.302], [8.531, 5.486, 11.101], [8.705, 1.446, 12.432], [5.341, 3.475, 5.724], [5.312, 9.949, 9.456], [5.939, 5.929, 13.158], [3.704, 10.429, 7.499], [3.813, 7.754, 7.952], [4.2, 7.75, 10.48], [10.324, 6.861, 9.928], [9.352, 4.511, 7.389], [2.787, 3.875, 6.086], [0.595, 2.885, 11.606], [4.206, 8.718, 5.606], [0.654, 1.247, 14.005], [10.148, 9.605, 9.248], [4.855, 6.947, 13.733], [9.662, 0.759, 13.579], [5.61, 1.98, 15.216], [7.197, 1.58, 5.446], [4.433, 9.416, 15.486], [3.243, 4.355, 9.162], [6.061, 6.063, 11.548], [8.646, 0.603, 7.439], [3.716, 3.871, 10.611], [1.56, 3.396, 7.033], [2.054, 3.38, 8.578], [3.281, 6.769, 14.171], [1.831, 2.106, 10.964], [3.133, 7.37, 9.323], [0.398, 8.406, 10.062], [0.544, 8.891, 11.607], [7.62, 7.162, 7.744], [9.89, 1.242, 5.203], [4.726, 0.668, 8.529], [4.597, 9.295, 10.784], [4.029, 1.552, 9.685], [8.622, 8.436, 7.742], [7.272, 9.317, 12.189], [7.126, 6.778, 9.233], [7.924, 0.213, 11.722], [5.716, 4.433, 13.743], [9.582, 4.357, 8.985], [0.354, 4.46, 6.754], [7.361, 9.16, 13.807], [4.675, 0.869, 5.269], [4.265, 4.461, 6.438], [5.668, 9.401, 11.977], [3.661, 10.243, 5.874], [1.864, 8.332, 9.417], [8.454, 5.859, 7.16], [2.649, 5.845, 9.351], [5.608, 1.663, 7.606], [10.669, 6.484, 15.033], [6.298, 7.531, 6.858], [2.513, 3.088, 15.502], [6.986, 1.934, 23.739], [4.171, 2.62, 17.489], [5.548, 1.933, 22.213], [9.173, 4.094, 17.194], [10.803, 5.429, 22.209], [6.66, 10.682, 21.926], [9.431, 5.428, 23.677], [4.134, 7.189, 21.734], [10.798, 1.933, 22.21], [3.101, 6.913, 15.754], [5.546, 8.935, 22.219], [4.132, 10.686, 21.73], [8.133, 10.682, 23.311], [9.392, 3.673, 21.726], [3.811, 6.855, 19.676], [8.136, 7.181, 23.311], [8.137, 3.678, 23.309], [6.108, 3.91, 18.102], [4.786, 7.07, 17.966], [4.175, 8.938, 23.691], [3.419, 8.612, 16.911], [8.528, 5.218, 18.74], [9.386, 7.183, 21.726], [4.102, 10.595, 19.499], [6.829, 9.169, 18.302], [1.734, 8.934, 23.738], [10.793, 5.49, 20.143], [2.883, 7.183, 23.315], [1.186, 3.745, 19.632], [6.669, 3.682, 21.918], [10.637, 2.055, 20.164], [2.628, 2.354, 19.322], [4.46, 3.583, 19.352], [1.42, 3.681, 21.918], [6.992, 5.429, 23.739], [2.134, 1.856, 17.21], [2.827, 5.233, 13.756], [3.23, 9.964, 11.353], [2.885, 3.681, 23.312], [6.906, 7.744, 16.836], [3.085, 8.648, 19.13], [1.412, 7.183, 21.925], [5.489, 9.116, 20.0], [1.41, 10.684, 21.924], [9.542, 6.971, 19.539], [2.881, 10.684, 23.315], [9.427, 8.933, 23.681], [7.606, 7.504, 19.251], [6.109, 1.996, 17.179], [4.176, 1.934, 23.687], [4.141, 3.68, 21.73], [6.68, 5.942, 18.094], [6.661, 7.184, 21.927], [1.74, 5.43, 23.738], [10.797, 8.934, 22.211], [5.552, 5.43, 22.214], [2.878, 5.05, 19.408], [8.383, 10.274, 18.732], [10.543, 8.802, 20.064], [9.383, 10.684, 21.724], [5.425, 5.51, 19.99], [5.218, 1.87, 20.076], [6.987, 8.932, 23.741], [9.703, 3.93, 15.205], [9.484, 8.846, 15.799], [1.734, 1.936, 23.74], [1.751, 0.181, 13.505], [10.045, 10.677, 19.626], [7.628, 5.21, 16.276], [4.18, 5.432, 23.683], [9.426, 1.928, 23.684], [5.979, 10.429, 14.794], [7.74, 2.495, 13.132], [7.294, 10.605, 16.385], [1.142, 4.596, 14.842], [9.354, 0.438, 16.496], [7.481, 6.198, 13.693], [8.011, 7.543, 15.148], [0.863, 2.742, 13.251], [10.373, 6.996, 17.74], [3.065, 10.682, 17.672], [2.02, 9.323, 12.459], [0.329, 7.745, 16.227], [5.53, 10.744, 18.079], [8.227, 2.397, 17.142], [4.097, 3.19, 14.168], [0.634, 3.596, 17.716], [1.552, 8.915, 16.414], [4.072, 2.044, 12.462], [7.777, 4.105, 14.382], [0.625, 1.338, 15.6], [0.396, 0.696, 17.938]]}, "run_times": ["melt and quench of 2 cells with the learned potential PET-MAD, 64 runs (165 atoms): 2,403 to 6,592 s each on 4 vCPUs (AMD EPYC, Intel Xeon).", "r²SCAN relaxation, 128 runs (165 atoms): 144 to 1,420 s each on 16 vCPUs (AMD EPYC, Intel Xeon).", "HSE06 single point, 4 runs (165 atoms): 436 to 690 s each on 16 vCPUs (AMD EPYC, Intel Xeon)."]}